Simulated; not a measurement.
{"formula": "Ce2H2IBr3", "space_group": "P3m1", "property": "band gap and magnetic moments under pressure", "method": {"name": "r²SCAN+rVV10, from cells of slightly less and more volume with the shape and atoms relaxed, at 0 K", "program": "dft", "known_error": "In our tests of r²SCAN on nine mostly stiff crystals without moments, the gap's dE/d ln V was on average 1.0 eV from the measured one and its dE/dP 7 meV per GPa, though a soft crystal's error per GPa can be many times that, and those tests say nothing of a magnet's slopes."}, "notes": ["Its molecules, chains or layers are only weakly bound to one another, so the modulus, and any slope per GPa, is rough.", "The slopes leave out spin–orbit coupling, which can change them.", "The remaining notes are on the crystal's structure and ground state.", "r²SCAN leaves the 4f electron of trivalent Ce at the Fermi level, which can make an insulator a metal. A partly filled 4f shell has several states in r²SCAN, and a calculation can end in one that is up to 0.1 eV per atom above the lowest.", "Beside the open 4f shell of trivalent Ce, Eu or Yb, the gap in r²SCAN+rVV10 usually opens at the 4f levels, and was 4 to 8 times too narrow in our tests on five oxides.", "r²SCAN+rVV10 can choose the wrong magnetic order, or give one to a crystal that really has none."], "caution": "Some of these results are doubtful; see the notes after them.", "structure": {"cell": {"a": 4.068, "c": 14.344}, "sites": [["Ce", "1a", 0, 0, 0], ["Ce", "1a", 0, 0, 0.4831], ["H", "1b", "1/3", "2/3", 0.4832], ["H", "1c", "2/3", "1/3", 0.9974], ["I", "1b", "1/3", "2/3", 0.8461], ["Br", "1b", "1/3", "2/3", 0.1338], ["Br", "1c", "2/3", "1/3", 0.3486], ["Br", "1c", "2/3", "1/3", 0.6178]], "relaxed_in": "r²SCAN+rVV10", "starting_structure": "a calculated one from the Open Quantum Materials Database"}, "values": {"gap_slope_with_pressure_meV_per_GPa": -9.3, "gap_slope_with_log_volume_eV": 0.2, "least_direct_gap_slope_with_log_volume_eV": 0.2, "log_moment_slope_with_log_volume": 0.03, "hydrostatic_bulk_modulus_GPa": 21.8}, "ground_state": {"method": "r²SCAN+rVV10", "program": "dft", "energy_above_hull_meV_per_atom": 1, "band_gap_eV": 0.79, "band_gap_with_spin_orbit_eV": 0.69, "magnetic_order": "antiferromagnetic", "kind_of_order_is_decided_in_this_method": false}, "notes_on_the_results": {"notes": ["With 2% less and more volume (steps of 0.02 in ln V), and the shape and atoms relaxed, in the same magnetic order, the pressure changes by +0.49 and −0.39 GPa, which is a bulk modulus of 21.8 GPa. Each 1% of volume changes a by 0.15% and c by 0.70%.", "The r²SCAN+rVV10 gap changes by −2 meV when squeezed and by +6 meV when stretched, so dE/d ln V is 0.20 eV and dE/dP is −9.3 meV per GPa. The two sides differ, so that slope is rough.", "The gap stays direct, so the least direct gap has nearly the same slope.", "The integral of the spin density's size, which is 0.27 μB per atom, changes by −0.06% when squeezed and by +0.05% when stretched, so d ln m/d ln V is 0.03.", "Its elastic constants didn't settle whether the structure is mechanically stable, and these results are for it with its symmetry kept.", "A slope of under 1 eV in the volume is within the method's error, so even its sign is unsure.", "The remaining notes are on the crystal's structure and ground state.", "The magnetic order is undecided, since the states that were compared may fill their orbitals differently."]}, "run_times": {"this_property": ["r²SCAN+rVV10 relaxation in a fixed cell, with its SCF unconverged, 7 runs (32 atoms, 48 k-points, spin-polarised): 8.2 to 17 min each on 16 vCPUs (Intel Xeon), summing to 79 min.", "r²SCAN+rVV10 relaxation in a fixed cell, 7 runs (32 atoms, 48 k-points, spin-polarised): from 28 min (4 steps) to 81 min (3 steps) on 32 vCPUs (Intel Xeon), summing to 4.7 h.", "r²SCAN+rVV10 single point with band energies, 3 runs (32 atoms, 48 k-points, bands at 35 k-points, spin-polarised): 27 to 33 min each on 16 vCPUs (Intel Xeon), summing to 87 min.", "Together these used 196 vCPU-hours."]}}